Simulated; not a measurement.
{"formula": "InAsF6", "space_group": "R-3", "property": "Seebeck coefficient against doping and temperature", "of": {"carriers": "holes"}, "method": {"name": "Boltzmann equation at a constant relaxation time, on r²SCAN's bands with spin–orbit coupling", "program": "The DFT code and BoltzTraP2 26.3.1", "known_error": "In our only tests with gaps over 1 eV in r²SCAN, on three oxides and TiCoSb, whose gaps reach 2.2 eV, it fell short of all 14 measured coefficients, typically by a third."}, "notes": ["BoltzTraP2 interpolated the bands from 372 k-points that symmetry leaves distinct, and misses further points near the edges by about 1 meV.", "Each mass is that of one parabolic band with as many holes and the same conductivity or Seebeck coefficient.", "The values without an axis are for grains of all orientations side by side.", "While one sign of carrier conducts, the coefficient depends on how the relaxation time changes with energy, and not on its length. The second set of values has scattering in proportion to the density of states, which in doped crystals missed measurements by more, nearly always falling short, and sometimes had the wrong sign.", "Doping only moves the Fermi level in the static crystal's bands, which is crude at 10²¹ per cm³. Phonon drag and polarons are left out, and whether the crystal can be so doped or so heated isn't calculated.", "The remaining notes are on the crystal's structure and ground state.", "The gap of a halide in r²SCAN is typically 25 to 35% too narrow, by our tests."], "caution": "Some of these results are doubtful; see the notes after them.", "structure": {"cell": {"a": 7.447, "c": 7.561}, "sites": [["In", "3a", 0, 0, 0], ["As", "3b", 0, 0, 0.5], ["F", "18f", 0.0593, 0.2128, 0.6344]], "relaxed_in": "r²SCAN", "starting_structure": "a calculated one from the Materials Project"}, "values": {"net_doping_per_cm3": [1e+18, 1e+19, 1e+20, 1e+21], "seebeck_coefficient_microvolt_per_K": {"300 K": [793, 594, 396, 198], "600 K": [841, 643, 444, 245], "900 K": [860, 662, 463, 263]}, "seebeck_coefficient_with_scattering_by_density_of_states_microvolt_per_K": {"300 K": [789, 591, 394, 201], "600 K": [883, 685, 487, 292], "900 K": [927, 729, 531, 333]}, "seebeck_coefficient_by_axis_microvolt_per_K": {"a": {"300 K": [800, 602, 403, 205], "600 K": [845, 646, 448, 248], "900 K": [861, 663, 464, 263]}, "c": {"300 K": [777, 579, 380, 182], "600 K": [832, 634, 435, 237], "900 K": [857, 659, 460, 261]}}, "conductivity_over_relaxation_time_1e18_per_ohm_m_s": {"300 K": [0.0055, 0.055, 0.55, 5.4], "600 K": [0.0049, 0.049, 0.49, 4.8], "900 K": [0.0045, 0.045, 0.44, 4.4]}, "conductivity_over_relaxation_time_by_axis_1e18_per_ohm_m_s": {"a": {"300 K": [0.0056, 0.056, 0.56, 5.6], "600 K": [0.0052, 0.052, 0.52, 5.1], "900 K": [0.0048, 0.048, 0.48, 4.7]}, "c": {"300 K": [0.0053, 0.053, 0.53, 4.9], "600 K": [0.0042, 0.042, 0.42, 4.0], "900 K": [0.0038, 0.038, 0.38, 3.7]}}, "fermi_level_below_the_valence_band_top_eV": {"300 K": [-0.19, -0.13, -0.07, 0.0], "600 K": [-0.41, -0.29, -0.17, -0.05], "900 K": [-0.65, -0.47, -0.29, -0.1]}, "conductivity_mass_in_electron_masses": {"300 K": [5.1, 5.1, 5.1, 5.3], "600 K": [5.8, 5.8, 5.8, 5.9], "900 K": [6.3, 6.3, 6.3, 6.4]}, "seebeck_mass_in_electron_masses": {"300 K": [10, 10, 10, 9.5], "600 K": [7.4, 7.4, 7.3, 7.0], "900 K": [5.7, 5.7, 5.7, 5.4]}, "highest_power_factor_over_relaxation_time_1e10_W_per_m_K2_s": {"300 K": 21, "600 K": 28, "900 K": 30}, "doping_at_that_power_factor_per_cm3": {"300 K": 1e+21, "600 K": 1e+21, "900 K": 1e+21}, "seebeck_coefficient_at_that_power_factor_microvolt_per_K": {"300 K": 198, "600 K": 245, "900 K": 263}, "gap_of_these_bands_eV": 4.01}, "ground_state": {"method": "r²SCAN", "program": "dft", "energy_above_hull_meV_per_atom": 279, "magnetic_order": "none"}, "notes_on_the_results": {"notes": ["The holes are so heavy that they may hop rather than move in bands, which the calculation assumes.", "The bands have a gap of 4.01 eV, against a gap of 4.02 eV without spin–orbit coupling.", "Within 0.3 eV of their top, the valence bands have maxima at a point near k = (0.01, 0.63, 0.6) (one valley). Here k is in the reciprocal axes of the conventional cell. Valleys with a barrier of under 15 meV between them count as one.", "The highest power factor is sought among the dopings of 10¹⁷ to 10²¹ per cm³ that give the coefficient the carriers' own sign, and leave the Fermi level within 0.5 eV of the gap. At 300, 600 and 900 K it is still rising at one of those limits."]}, "run_times": {"this_property": ["r²SCAN+SOC single point with band energies, 3 runs (8 atoms, 81 k-points): from 7 s (bands at 60 k-points) to 24 s (bands at 296 k-points) on 16 vCPUs (AMD EPYC), summing to 40 s.", "BoltzTraP2, band interpolation and Boltzmann transport (8 atoms, 2 bands, 372 irreducible k-points): 5 s on 4 vCPUs (AMD EPYC).", "BoltzTraP2, band interpolation and search for valleys (8 atoms, 2 bands, 372 irreducible k-points): 4 s on 4 vCPUs (AMD EPYC).", "Together these used 11 vCPU-minutes."]}}